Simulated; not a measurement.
{"formula": "Ni(CH3O2N2)2·2H2O", "space_group": "C2/c", "property": "Bader charges", "method": {"name": "r²SCAN+U+rVV10 (U = 2.4 eV on Ni), with Bader's analysis of the density", "program": "our DFT code", "known_error": "In our tests on over 100 crystals, our DFT code's and VASP's mean charges of an element differed by 0.01 e in the median, and by about 0.3 e at most, in perchlorates, where our DFT code's match a calculation with all the electrons."}, "notes": ["Sites are numbered by element in the order of the structure's list, and are given only where an element's atoms differ by 0.05 e or more.", "A Bader charge is not an oxidation state: in a salt it's usually smaller, and in an alloy it also counts how the atoms share the space.", "Our own script averages the atoms' charges, and gives any maximum of the density on a bond between two like atoms of a non-metal or metalloid to those atoms.", "The remaining notes are on the crystal's structure and ground state.", "In our tests on oxides of divalent Mn or Ni, the gap in r²SCAN with a U was mostly too narrow, by up to 1.8 eV.", "r²SCAN+U+rVV10 can choose the wrong magnetic order, or give one to a crystal that really has none."], "caution": "The crystal's structure or ground state is in some doubt; see the notes after the results.", "structure": {"cell": {"a": 11.631, "b": 6.724, "c": 10.286, "beta": 110.17}, "sites": [["Ni", "4a", 0, 0, 0], ["C", "8f", 0.2486, 0.0248, 0.0347], ["O", "8f", 0.053, 0.2651, 0.6112], ["O", "8f", 0.146, 0.4895, 0.975], ["O", "8f", 0.1494, 0.026, 0.4407], ["N", "8f", 0.1286, 0.1493, 0.1647], ["N", "8f", 0.2438, 0.0966, 0.157], ["H", "8f", 0.023, 0.3417, 0.9024], ["H", "8f", 0.0962, 0.3451, 0.5608], ["H", "8f", 0.1199, 0.3002, 0.1564], ["H", "8f", 0.1292, 0.1069, 0.2609], ["H", "8f", 0.1806, 0.3339, 0.7769]], "relaxed_in": "r²SCAN+U+rVV10 (U = 2.4 eV on Ni)", "starting_structure": "a calculated one from the Materials Project"}, "values": {"mean_charges_e": {"Ni": 1.32, "C": 2.19, "O": -1.28, "N": -0.84, "H": 0.53}, "charges_of_unlike_sites_e": {"N1": -0.77, "N2": -0.91, "H1": 0.64, "H2": 0.64, "H3": 0.41, "H4": 0.48, "H5": 0.49}, "mean_basin_volumes_Å3": {"Ni": 9.2, "C": 3.5, "O": 15.8, "N": 12.5, "H": 2.5}}, "ground_state": {"method": "r²SCAN+U+rVV10", "program": "our DFT code", "energy_above_hull_meV_per_atom": 93, "magnetic_order": "antiferromagnetic", "kind_of_order_is_decided_in_this_method": false}, "notes_on_the_results": {"notes": ["The remaining notes are on the crystal's structure and ground state.", "The magnetic order is undecided, since the lowest states are too close to rank with confidence.", "The gap depends on the order: in r²SCAN+U+rVV10 and on the same k-points, another state, with a net moment of 2.0 μB per formula unit, has a gap that is 0.14 eV narrower."]}, "run_times": {"this_property": ["Our DFT code, r²SCAN+U+rVV10 single point with Bader charges (46 atoms, 108 k-points, spin-polarised): 73 s on 16 vCPUs (AMD EPYC)."]}}